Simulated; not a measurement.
{"formula": "C4H6CdClN3O3S", "space_group": "P-1", "property": "band gap under pressure", "method": {"name": "r²SCAN+rVV10, from cells of slightly less and more volume with the shape and atoms relaxed, at 0 K", "program": "dft", "known_error": "In our tests of r²SCAN on nine mostly stiff crystals without moments, the gap's dE/d ln V was on average 1.0 eV from the measured one and its dE/dP 7 meV per GPa, though a soft crystal's error per GPa can be many times that."}, "notes": ["Its molecules, chains or layers are only weakly bound to one another, so the modulus, and any slope per GPa, is rough.", "The remaining notes are on the crystal's structure and ground state.", "The gap in r²SCAN+rVV10 is typically 20 to 30% too narrow, by our tests."], "structure": {"cell": {"a": 6.118, "b": 7.914, "c": 8.504, "alpha": 94.52, "beta": 102.26, "gamma": 91.86}, "sites": [["Cd", "1a", 0, 0, 0], ["Cd", "1c", 0, 0.5, 0], ["C", "2i", 0.1672, 0.3068, 0.4414], ["C", "2i", 0.2013, 0.1874, 0.5744], ["C", "2i", 0.445, 0.9193, 0.268], ["C", "2i", 0.4558, 0.6468, 0.259], ["O", "2i", 0.1215, 0.8864, 0.7741], ["O", "2i", 0.1366, 0.5764, 0.7774], ["O", "2i", 0.2643, 0.7215, 0.5695], ["N", "2i", 0.2591, 0.8557, 0.1721], ["N", "2i", 0.2659, 0.6829, 0.1667], ["N", "2i", 0.428, 0.2078, 0.6741], ["H", "2i", 0.0836, 0.21, 0.653], ["H", "2i", 0.1791, 0.0553, 0.5246], ["H", "2i", 0.1885, 0.4397, 0.4892], ["H", "2i", 0.28, 0.2844, 0.3589], ["H", "2i", 0.4959, 0.0521, 0.2953], ["H", "2i", 0.4856, 0.4789, 0.724], ["S", "2i", 0.1105, 0.7219, 0.6792], ["Cl", "2i", 0.2836, 0.2585, 0.0346]], "relaxed_in": "r²SCAN+rVV10", "starting_structure": "a measured one from the Crystallography Open Database"}, "values": {"gap_slope_with_pressure_meV_per_GPa": -49.3, "gap_slope_with_log_volume_eV": 1.32, "least_direct_gap_slope_with_log_volume_eV": 1.36, "hydrostatic_bulk_modulus_GPa": 26.9}, "ground_state": {"method": "r²SCAN+rVV10", "program": "dft", "energy_above_hull_meV_per_atom": 205, "band_gap_eV": 5.15, "magnetic_order": "none"}, "notes_on_the_results": {"notes": ["With 2% less and more volume (steps of 0.02 in ln V), and the shape and atoms relaxed, the pressure changes by +0.59 and −0.48 GPa, which is a bulk modulus of 26.9 GPa. Each 1% of volume changes a by 0.51%, b by 0.18% and c by 0.39%, and the angles too.", "The r²SCAN+rVV10 gap changes by −28 meV when squeezed and by +25 meV when stretched, so dE/d ln V is 1.32 eV and dE/dP is −49.3 meV per GPa.", "The least direct gap changes by −28 meV when squeezed and by +26 meV when stretched, so its dE/d ln V is 1.36 eV and its dE/dP is −50.5 meV per GPa."]}, "run_times": {"this_property": ["r²SCAN+rVV10 relaxation in a fixed cell, 9 runs (38 atoms, 96 k-points): from 21 s (1 step) to 70 s (8 steps) on 16 vCPUs (AMD EPYC), summing to 7.6 min.", "r²SCAN+rVV10 single point with band energies, 3 runs (38 atoms, 24 k-points, bands at 48 k-points): 14 to 15 s each on 16 vCPUs (AMD EPYC), summing to 44 s.", "Together these used 2.2 vCPU-hours."]}}